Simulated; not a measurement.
{"formula": "YZrAs2", "space_group": "R-3m", "property": "optical response and colour of a metal", "method": {"name": "r²SCAN", "program": "dft", "known_error": "In our tests on 21 metals, its reflectance near 633 nm missed the measured one by 4 percentage points in the median, but by 19 to 28 in copper, TiN and AuAl₂, and in an earlier test by 38 in VN."}, "notes": ["The spectrum is that of independent particles, without local fields or spin–orbit coupling. The free electrons' damping isn't calculated, but taken as 0.1 eV. The transitions between bands are smeared by 0.1 eV, and their lifetimes, which would smooth peaks and dips, are left out.", "A reflectance is a flat surface's at normal incidence, and the colour is that of its mirror reflection in daylight. They and ε are means over polarisations. The film is free-standing and has that mean ε, and the sunlight is AM1.5G. The sphere is far smaller than the wavelength, and a value for a range is a mean over photon energy.", "The lowest plasmon is taken as the first energy at which ε₁ rises through zero with an ε₂ under 2, or under 5 if that zero is sharp. The strongest peak of energy loss can lie far higher. Over 8 eV ε₁ often grazes zero, so the plasmon can be many eV wide, and another zero could have counted. Its energy hasn't been tested against measurement."], "structure": {"cell": {"a": 3.961, "c": 19.627}, "sites": [["Y", "3a", 0, 0, 0], ["Zr", "3b", 0, 0, 0.5], ["As", "6c", 0, 0, 0.2454]], "relaxed_in": "r²SCAN", "starting_structure": "a calculated one from the Alexandria database"}, "values": {"unscreened_plasma_energy_of_free_electrons_eV": 4.65, "least_unscreened_plasma_energy_over_polarisations_eV": 4.43, "polarisation_of_plasmon_and_onset": "none, as they are those of the mean ε", "lowest_plasmon_eV": 17.3, "interband_onset_eV": null, "reflectance_percent": {"450 nm": 38, "550 nm": 35, "633 nm": 33, "650 nm": 33}, "permittivity_at_633_nm": {"ε1": 6.6, "ε2": 8.5}, "interband_ε2": {"0.5 eV": 11, "0.75 eV": 7.6, "1 eV": 7.7, "1.25 eV": 6.3, "1.5 eV": 6.7, "2 eV": 8.3, "3 eV": 10, "5 eV": 11}, "colour_CIELAB": {"L*": 66, "a*": -2, "b*": -3, "C*": 4}, "sunlight_absorbed_by_an_opaque_piece_percent": 56, "daylight_through_a_10_nm_film_percent": 41, "width_of_hyperbolic_range_eV": 0.0, "absorption_of_a_small_sphere_in_water_um2_per_um3": {"400 to 700 nm": 13, "700 to 1350 nm": 12}, "mean_interband_ε2_from_800_to_2500_nm": 7.5}, "ground_state": {"method": "r²SCAN", "program": "dft", "energy_above_hull_meV_per_atom": 26, "magnetic_order": "none"}, "notes_on_the_results": {"notes": ["The free electrons' plasma energy is 4.65 eV (4.8 across c and 4.4 along c). The mean ε₁ first rises through zero at 1.33 eV, but with an ε₂ of 7.2 that is too damped to count as a plasmon. The lowest zero that is sharp, or has little loss, is the plasmon at 17.30 eV.", "Up to 8 eV, the mean ε₂ of the transitions between bands has a local peak of 12 at 4.8 eV. It is already over 1 at 0.3 eV, the lowest energy that is looked at, so no onset is given. A clear window, in which it stays under 1 just above the plasmon, is looked for only where the plasmon lies under 5 eV.", "Between 0.5 and 5 eV, a small sphere of it in water absorbs with its most prominent peak at 1.24 eV, where its cross-section for each volume is 18 μm² per μm³ and ε is −2.8 + 6.8i for the polarisation that absorbs most. By 5 eV that cross-section has risen further, to 45. The sphere's plasmon needs ε₁ near −3.5 and a small ε₂.", "From 5.23 eV to 5.48 eV, ε₁ is negative for one polarisation and positive for another, and that is the widest of several such stretches. But to count as hyperbolic it has to be larger in size than ε₂ in both, and no such range is 0.05 eV wide. Within that stretch it comes nearest at 5.37 eV, where ε is −0.18 + 9.8i across c and 0.17 + 9.2i along c."]}, "run_times": {"this_property": ["r²SCAN single point with independent-particle optics (4 atoms, 864 k-points, 64 bands, k·p interpolation between the k-points): 32 s on 4 vCPUs (AMD EPYC)."]}}